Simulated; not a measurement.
{"formula": "YAsO4", "space_group": "I4_1/amd", "property": "refractive index and optical absorption", "method": {"name": "r²SCAN by independent particles, moved to HSE06's gap, without excitons, local fields, phonons or spin–orbit coupling", "program": "dft", "known_error": "In our tests on 54 crystals with direct gaps over 1.2 eV, it missed the refractive index measured below the gap by 3% on average, while Abbe numbers were about a quarter too high, and absorption near the edge was often only half the measured."}, "notes": ["The onsets share the error of HSE06's gap. In our tests on 19 crystals other than halides to which it gave over 6 eV, HSE06 missed the measured gap, mostly an edge of absorption, by 0.65 eV on average, and was usually too narrow.", "The remaining notes are on the crystal's structure and ground state.", "The gap in r²SCAN is typically 20 to 30% too narrow, by our tests."], "structure": {"origin_choice": 2, "cell": {"a": 7.066, "c": 6.298}, "sites": [["Y", "4a", 0, 0.75, 0.125], ["As", "4b", 0, 0.25, 0.375], ["O", "16h", 0, 0.0686, 0.2009]], "relaxed_in": "r²SCAN", "starting_structure": "a calculated one from the Materials Project"}, "values": {"refractive_index_at_long_wavelengths": 1.79, "electronic_permittivity": 3.2, "refractive_index_at_589_nm": 1.81, "refractive_index_at_589_nm_by_polarisation": {"across c": 1.78, "along c": 1.87}, "birefringence_at_long_wavelengths": 0.091, "birefringence_at_589_nm": 0.094, "abbe_number": 57, "onset_of_direct_absorption_at_1_per_μm_eV": 6.49, "onset_above_band_gap_eV": 0.38, "onset_of_direct_absorption_at_10_per_μm_eV": 7.28, "direct_absorption_at_589_nm_per_μm": 0, "efficiency_of_an_ideal_solar_cell_0.5_μm_thick_by_direct_absorption_percent": 0.0}, "ground_state": {"method": "r²SCAN", "program": "dft", "energy_above_hull_meV_per_atom": 0, "magnetic_order": "none"}, "notes_on_the_results": {"notes": ["Every transition is moved up by 1.25 eV, which makes the least direct gap 6.11 eV, as in HSE06. That is also its band gap.", "The transition across r²SCAN's least direct gap, at Γ, is forbidden or nearly so: its Kane energy 2|p|²/m is under 0.01 eV. The first transition at that point whose mean Kane energy is 1 eV or more lies 0.36 eV higher.", "Direct absorption that is under 1 per μm, but can still matter in a thick piece, begins at the least direct gap of 6.11 eV.", "Some polarisation reaches 1 per μm at 6.48 eV, and at 6.61 eV all of them do, a spread of 0.13 eV. By axis, it is first reached at 6.48 eV across c and 6.61 eV along c.", "Up to 13 eV, the mean ε₂, smoothed, has peaks of 5.4 at 9.9 eV and 4.1 at 11.7 eV."]}, "run_times": {"this_property": ["HSE06 single point with band energies (12 atoms, 32 k-points, bands at 2 k-points): 18 s on 16 vCPUs (AMD EPYC).", "r²SCAN single point with independent-particle optics, 2 runs (12 atoms, 5×5×5 k-mesh): 8 s (1 k-point for the optics, 33 empty bands) and 55 s (45 empty bands) on 4 vCPUs (AMD EPYC).", "Together these used 9.0 vCPU-minutes."]}}